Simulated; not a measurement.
{"series": "Competing phases: rutile TiO₂ with 1 Nd for Ti in 8 formula units, made neutral, in the lowest arrangement found, stress-free", "what_changes": "what makes it neutral", "about": "These values are gathered from the members' own records, and the series may have further members that aren't given here. A pair of members is compared in the methods that have both. The methods disagree on it if two put it in opposite orders, each by more than any stated margin, and it's otherwise too close to tell if one is within that margin. Signs are counted likewise. A percentage is null where the mean size is within the margin. Agreement between methods doesn't show that they're right.", "quantities": [{"quantity": "the anatase phase's energy over the rutile one's, in meV per formula unit", "methods_and_checks": ["DFT in VASP at 0 K, in small ordered cells, from structures that the learned potential PET-MAD proposed. Each functional has its own relaxations, but for HSE06, which is on the r²SCAN+rVV10 structures. Of the checks against measurements that bear on such cells, r²SCAN+rVV10 passed none and missed 1, as the members' records say. A doped cell is one arrangement in one shape of cell, either of which can decide the sign of a change. Every method here puts undoped anatase, brookite and α-PbO₂-type TiO₂ below rutile, though all three are measured to lie above it."], "members": [{"member": "1 F for O", "note": "The rutile cell is partly rebuilt, since its framework has 1 bond that the ideal phase lacks. ", "r²SCAN+rVV10": -49.7, "PBEsol": -74.8, "LDA": -81.7, "HSE06": -89.5}, {"member": "1 Ta for Ti", "note": "As the cell repeats, its added Nd and Ta atoms form endless rows of sites under 4.7 Å apart. The rutile cell ends in another form in PBEsol than in r²SCAN+rVV10 and the LDA, so their values are for different structures, in which some distances differ by about 0.6 Å or more, even at one volume. The rutile cell is partly rebuilt, since in PBEsol and the LDA its framework has 1 bond that the ideal phase lacks. The functionals end in different forms of the rutile cell, whose framework's bonds number 47 in r²SCAN+rVV10, 45 in PBEsol and 49 in the LDA. ", "r²SCAN+rVV10": -55.4, "PBEsol": -95.4, "LDA": -80.5, "HSE06": -137.2}, {"member": "1 interstitial H", "note": "The rutile cell is partly rebuilt, since its framework has 1 bond that the ideal phase lacks. ", "r²SCAN+rVV10": -26.7, "PBEsol": -62.2, "LDA": -57.4, "HSE06": -81.8}], "agreement": {"margin": 1.5, "all methods": {"on_each_member's_sign": {"agree": 3, "disagree": 0}, "on_each_pair's_order": {"agree": 2, "disagree": 0, "too_close_to_tell": 1}}, "PBEsol against r²SCAN+rVV10": {"on_each_member's_sign": {"agree": 3, "disagree": 0}, "on_each_pair's_order": {"agree": 3, "disagree": 0}, "mean_difference": -33.5, "mean_absolute_difference_as_percent_of_the_mean_size": 76.3, "mean_absolute_difference_in_changes_between_members_as_percent_of_their_mean_size": 51.9}, "LDA against r²SCAN+rVV10": {"on_each_member's_sign": {"agree": 3, "disagree": 0}, "on_each_pair's_order": {"agree": 2, "disagree": 0, "too_close_to_tell": 1}, "mean_difference": -29.3, "mean_absolute_difference_as_percent_of_the_mean_size": 66.6, "mean_absolute_difference_in_changes_between_members_as_percent_of_their_mean_size": 24.0}, "HSE06 against r²SCAN+rVV10": {"on_each_member's_sign": {"agree": 3, "disagree": 0}, "on_each_pair's_order": {"agree": 3, "disagree": 0}, "mean_difference": -58.9, "mean_absolute_difference_as_percent_of_the_mean_size": 134.1, "mean_absolute_difference_in_changes_between_members_as_percent_of_their_mean_size": 146.3}}}, {"quantity": "the α-PbO₂-type phase's energy over the rutile one's, in meV per formula unit", "methods_and_checks": ["DFT in VASP at 0 K, in small ordered cells, from structures that the learned potential PET-MAD proposed. Each functional has its own relaxations, but for HSE06, which is on the r²SCAN+rVV10 structures. Of the checks against measurements that bear on such cells, r²SCAN+rVV10 passed none and missed 1, as the members' records say. A doped cell is one arrangement in one shape of cell, either of which can decide the sign of a change. Every method here puts undoped anatase, brookite and α-PbO₂-type TiO₂ below rutile, though all three are measured to lie above it."], "members": [{"member": "1 F for O", "note": "The rutile cell is partly rebuilt, since its framework has 1 bond that the ideal phase lacks. The α-PbO₂-type cell may be better seen as another phase, since in r²SCAN+rVV10 2 of its Ti's octahedra have twisted into trigonal prisms. The α-PbO₂-type cell is partly rebuilt, since its framework has 4 bonds that the ideal phase lacks. ", "r²SCAN+rVV10": -57.4, "PBEsol": -24.1, "LDA": -83.6}, {"member": "1 Ta for Ti", "note": "As the cell repeats, its added Nd and Ta atoms form endless rows of sites under 4.7 Å apart. The rutile cell ends in another form in PBEsol than in r²SCAN+rVV10 and the LDA, so their values are for different structures, in which some distances differ by about 0.6 Å or more, even at one volume. The rutile cell is partly rebuilt, since in PBEsol and the LDA its framework has 1 bond that the ideal phase lacks. The functionals end in different forms of the rutile cell, whose framework's bonds number 47 in r²SCAN+rVV10, 45 in PBEsol and 49 in the LDA. The α-PbO₂-type cell is partly rebuilt, since its framework has 4 bonds that the ideal phase lacks. ", "r²SCAN+rVV10": -150.0, "PBEsol": -121.6, "LDA": -178.1}], "agreement": {"margin": 1.5, "all methods": {"on_each_member's_sign": {"agree": 2, "disagree": 0}, "on_each_pair's_order": {"agree": 1, "disagree": 0}}, "PBEsol against r²SCAN+rVV10": {"on_each_member's_sign": {"agree": 2, "disagree": 0}, "on_each_pair's_order": {"agree": 1, "disagree": 0}, "mean_difference": 30.9, "mean_absolute_difference_as_percent_of_the_mean_size": 29.7, "mean_absolute_difference_in_changes_between_members_as_percent_of_their_mean_size": 5.3}, "LDA against r²SCAN+rVV10": {"on_each_member's_sign": {"agree": 2, "disagree": 0}, "on_each_pair's_order": {"agree": 1, "disagree": 0}, "mean_difference": -27.1, "mean_absolute_difference_as_percent_of_the_mean_size": 26.2, "mean_absolute_difference_in_changes_between_members_as_percent_of_their_mean_size": 2.1}}}]}